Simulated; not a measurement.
{"film": "amorphous In–Ga–Zn oxide (In:Ga:Zn = 5:1:6)", "defect": "an added water molecule", "series": "Water molecules in amorphous In–Ga–Zn oxide (In:Ga:Zn = 5:1:6), from site to site", "method": "Plane-wave PAW DFT in our DFT code, at the one k-point (¼, ¼, ¼) and at the film's own fixed lattice. r²SCAN found the structures, with the middle of a smooth cutoff at 330 eV in the searches and then at 540 eV. HSE06, DD-PBE0 and HISS are single points at those structures, at 510 eV. DD-PBE0 has 1/ε∞ = 0.256 of exact exchange, by the film's calculated ε∞, and HISS is a double range-separated hybrid. An even number of electrons was relaxed without spin, and then tested for a lower magnetic state in r²SCAN, but not in the hybrids. \"HSE06, relaxed\" is no single point, but has each structure converged again in HSE06. At each charge DFT relaxed starting structures about the site. Where a first round of those gave a form of the wanted sort, with an even number of electrons, a learned potential proposed more. The lowest form of that sort was taken, which needn't be the lowest in the cell. Where hops were searched, it then settled, step by step, into any lower minimum that it reaches with its charge kept, either over less than 0.2 eV or, if that minimum is no hop away, by a way no higher than its lowest hop. The film wasn't annealed about it. Only the neutral molecule was searched, whole or split into two hydroxyls. For those, each H in turn was also tried on every O within 6 Å of the chosen one, so they needn't be neighbours. The first starts lay within about 3.5 Å of the chosen O, and were followed wherever they relaxed to. No dispersion correction was added, which would lower a molecule's energy in the film. Its turning and rattling are treated as harmonic vibrations, which is crude in a wide void. A formation energy counts from the free molecule at rest. The edges are from a 2×2×2 mesh through Γ. Electrons that spread over more than a quarter of the atoms are the band's, and give no value. Atoms' charges and spins, lengths and harmonic wavenumbers are r²SCAN's, the last with all but the defect's own atoms held. A free energy adds the ideal gases, those atoms' modes and an O₂'s spin states, less the chosen O's three modes for each O of the film that those atoms include or replace, and no other change in the film's vibrations or edges. To see whether the glass itself had relaxed, each of r²SCAN's forms was undone and relaxed, which can miss a gain. A form one hop away wasn't, and may include one. It's the end of a hop that was recorded, and others may end lower. In, Ga and Zn count as bonded to O, F or N within 2.65, 2.35 and 2.5 Å, and to Cl within 0.35 more. Two anions are bonded within 2.1 Å, or 2.3 with Cl. A metal's count of O leaves out an added O₂. Its bond to O is broken or made if it passes that length by 0.15 Å on both sides. Coordinates are in Å from the middle of the defect's anions, or from the O that has most of a lone hole, as are a form's distances to the chosen site and to other forms. The film's change leaves out any atom that is added or taken out, with its bonds.", "film's_making": "The film is modelled by 7 cubic, periodic and stoichiometric cells of 162 atoms, with no surface and no hydrogen of their own. A learned potential cooled each from a melt, at 10 K/ps from 1,900 to 700 K, at no pressure. 1 more of this film's cells was dropped for beginning to crystallise. r²SCAN relaxed the cells to zero pressure, though a cube keeps a shear stress of about 1 GPa, and aged them: it put a vacancy (neutral, and +2) or a proton at each O, or a hydride beside each metal atom, relaxed, undid that and relaxed again, and kept any form that was over 0.04 eV lower with no O–O or metal–metal bond. A wider search can still find lower ones. A sputtered or ALD film isn't made so, and its structure may differ.", "known_errors": "At 30 sites of ten such defects in three compositions, r²SCAN's search was repeated with up to twice the starts and other random shakes. Of their 55 forms, 51 kept their energy within 0.05 eV. The other four differed by 0.3 to 0.5 eV (20 to 35% of r²SCAN's mean gap), two each way, so a search can miss a lower form. In cells four times as large, relaxed again in r²SCAN at the lower cutoff and with no new search, 55 formation energies moved by 0.13 eV, and 39 levels by 0.12 (root mean squares; both about 9% of that gap). Those of charged added O, of two holes and of two trapped electrons moved by up to 0.5. At the same structures, 16 r²SCAN levels differed in VASP by 0.04 eV, and 47 formation energies by 0.08 (root mean squares; 3 and 6% of that gap).", "lab_check": "No energy or level of this defect in an amorphous film was compared with a measurement, so those and their trends with composition are unchecked. In crystals, the enthalpies of making Zn(OH)₂, GaOOH and In(OH)₃ from their metals' oxides and water vapour were compared with measured ones, at 298 K and with r²SCAN's harmonic modes. HSE06's were 20% off (0.14 eV for each H₂O; a root mean square), within our bar of 0.2 eV, DD-PBE0's 19%, HISS's 18% and r²SCAN's 6%. HSE06's changes between metals were off by 97% of the measured changes (0.2 eV), which misses our bar of 50%, mostly as it binds GaOOH's water too weakly. The other hybrids' were about as far off, and r²SCAN's by 25%.", "cell": {"atoms": "In30 Ga6 Zn36 O90", "side_Å": 12.76, "film's_density_g/cm³": 6.14}, "site": "cell 2, site 90, an O that was chosen beside its cell's widest void", "cell's_gap_eV": {"r²SCAN": 1.1, "HSE06": 2.17, "DD-PBE0": 2.92, "HISS": 3.07, "HSE06, relaxed": 2.24}, "charges": [{"charge": "0", "starting_structures": "163", "it_is": "two hydroxyls", "its_anions": [{"atom": "O", "its_metals_(and_how_many_O_each_has)": "Zn at 1.99 Å (4 O), In at 2.30 Å (6 O), In at 2.47 Å (6 O)", "Bader_charge_e": -1.25}, {"atom": "O", "its_metals_(and_how_many_O_each_has)": "Zn at 2.01 Å (4 O), Zn at 2.03 Å (5 O), In at 2.16 Å (6 O)", "Bader_charge_e": -1.29}], "hydrogen": [{"nearest_O_Å": 1.019, "next_O_Å": 1.56, "between_those_O_Å": 2.57, "nearest_O's_metals": "Zn at 2.01 Å (4 O), Zn at 2.03 Å (5 O), In at 2.16 Å (6 O)", "other_H_Å": 3.884, "Bader_charge_e": 0.63}, {"nearest_O_Å": 0.967, "next_O_Å": 2.23, "between_those_O_Å": 2.68, "nearest_O's_metals": "Zn at 1.99 Å (4 O), In at 2.30 Å (6 O), In at 2.47 Å (6 O)", "other_H_Å": 3.884, "Bader_charge_e": 0.57}], "from_the_chosen_site_Å": 3.16, "film's_change": {"furthest_move": "O by 1.55 Å", "move_over_0.5_Å": "11 O, 4 Zn, 3 In and 1 Ga", "bonds_broken": "2 In–O and 5 Zn–O", "bonds_made": "2 In–O and 4 Zn–O"}, "atoms_within_3.5_Å_xyz": "In -0.93 -1.26 0.48; O 1.38 -0.85 -0.33; O -1.38 0.85 0.33; H -0.77 1.26 1.03; H 1.29 -1.10 -1.26; O 0.70 -1.32 2.03; O 0.89 2.26 -0.85; Zn -1.02 2.11 -1.21; O 0.33 1.91 1.92; Zn 1.63 0.41 2.17; O -1.47 -1.77 -1.52; Zn 3.12 0.09 -0.17; O -2.84 -1.17 1.40; In 1.64 -2.93 0.62; O -0.50 -3.34 0.80", "its_own_atoms'_wavenumbers_cm⁻¹": [3721, 2666, 1254, 1060, 869, 611, 491, 406, 386, 338, 331, 235], "formation_energy_eV": {"r²SCAN": -1.2, "HSE06": -1.07, "DD-PBE0": -1.1, "HISS": -1.6, "HSE06, relaxed": -1.05}, "to_add_for_a_free_energy_eV": {"against": "0.01 bar of H₂O"}, "lowest_form_of_the_other_sort": {"it_is": "a whole molecule", "its_anions": [{"atom": "O", "its_metals_(and_how_many_O_each_has)": "Zn at 2.25 Å (5 O), In at 2.60 Å (6 O)", "Bader_charge_e": -1.29}], "hydrogen": [{"nearest_O_Å": 1.026, "next_O_Å": 1.52, "between_those_O_Å": 2.51, "nearest_O's_metals": "Zn at 2.25 Å (5 O), In at 2.60 Å (6 O)", "other_H_Å": 1.653, "Bader_charge_e": 0.63}, {"nearest_O_Å": 0.994, "next_O_Å": 1.76, "between_those_O_Å": 2.73, "nearest_O's_metals": "Zn at 2.25 Å (5 O), In at 2.60 Å (6 O)", "other_H_Å": 1.653, "Bader_charge_e": 0.62}], "from_the_chosen_site_Å": 2.41, "film's_change": {"furthest_move": "Zn by 0.21 Å"}, "its_own_atoms'_wavenumbers_cm⁻¹": [3149, 2560, 1631, 1044, 917, 896, 332, 248, 197], "formation_energy_eV": {"r²SCAN": -0.85, "HSE06": -0.5, "DD-PBE0": -0.52, "HISS": -0.58, "HSE06, relaxed": -0.51}, "to_add_for_a_free_energy_eV": {"against": "0.01 bar of H₂O", "100 °C": 0.83}}}], "two_hydroxyls_over_the_whole_molecule_eV": {"r²SCAN": -0.35, "HSE06": -0.57, "DD-PBE0": -0.59, "HISS": -1.02, "HSE06, relaxed": -0.55}, "note_on_the_runs": "A run of rough relaxations has up to four, with the time of all and the steps of the longest.", "run_times": ["rough r²SCAN relaxations of a search, in our DFT code, 45 runs (162 to 165 atoms): 139 to 3,472 s each on 4 vCPUs (AMD EPYC, Intel Xeon).", "relaxations with a learned potential, and not DFT (165 atoms): 8 s on one shared H100.", "r²SCAN relaxation and single point, in our DFT code, 3 runs (162 to 165 atoms): 164 to 432 s each on 8 vCPUs (AMD EPYC, Intel Xeon).", "single points in HSE06, DD-PBE0, HISS, with the search for lower states, in our DFT code, 2 runs (165 atoms): 43 to 66 s each on one H100.", "HSE06 relaxation and single point, in our DFT code, 2 runs (165 atoms): 25 to 28 s each on one H100.", "r²SCAN force constants by finite differences, in our DFT code, 3 runs (162 to 165 atoms): 249 to 771 s each on 8 vCPUs (AMD EPYC, Intel Xeon).", "the molecule H₂O in each method, with its modes, in our DFT code (3 atoms): 229 s on 8 vCPUs (AMD EPYC 9755).", "rough r²SCAN relaxations of a search, in our DFT code (162 atoms): 50 s on 8 vCPUs (AMD EPYC).", "single points in HSE06, DD-PBE0, HISS, with the search for lower states, in our DFT code (162 atoms): 48 s on one H200.", "HSE06 relaxation and single point, in our DFT code (162 atoms): 25 s on one H200.", "single points in r²SCAN, HSE06, DD-PBE0, HISS, with the search for lower states, in our DFT code (162 atoms): 124 s on one H200.", "single points in HSE06, with the search for lower states, in our DFT code (162 atoms): 35 s on one H200."]}